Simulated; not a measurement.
{"formula": "CsPbVO4", "space_group": "P2_1/m", "property": "spin–orbit splittings at the band edges", "method": {"name": "r²SCAN with spin–orbit coupling", "program": "dft", "known_error": "In our tests on 11 semiconductors with no atom heavier than tellurium, r²SCAN's split-off energies were typically 5% under the measured ones (in Carrier and Wei, arXiv:cond-mat/0403409), while its gaps are usually too narrow, and its spin splittings have had only one test against measurement (Sakano et al., arXiv:1205.3005)."}, "notes": ["The bands, and so the gap, were made self-consistent with spin–orbit coupling, with no atom moved.", "The crystal has an inversion, which with time reversal keeps every level twofold, so no band's spins are split.", "Coordinates of k are in the reciprocal axes of the conventional cell.", "The remaining notes are on the crystal's structure and ground state.", "In a chromate or an alkali metal's vanadate, the gap in r²SCAN can be too wide, as four were by 15 to 23% in our tests.", "With spin–orbit coupling a gap in r²SCAN is usually too narrow, so it needn't be nearer the real one than the gap without."], "caution": "The crystal's structure or ground state is in some doubt; see the notes after the results.", "values": {"r²SCAN_gap_without_the_coupling_eV": 3.88, "r²SCAN_gap_with_the_coupling_eV": 3.72, "valence_top_at": "near k = (0.5, 0.46, 0)", "conduction_bottom_at": "zone-boundary point k = (0.5, 0, −0.5)", "valence_spin_splitting_meV": 0, "valence_spin_splitting_coefficient_α_eV_Å": 0, "conduction_spin_splitting_meV": 0, "conduction_spin_splitting_coefficient_α_eV_Å": 0}, "structure": {"cell": {"a": 6.522, "b": 6.028, "c": 7.81, "beta": 107.38}, "sites": [["Cs", "2e", 0.2212, 0.25, 0.4503], ["Pb", "2e", 0.2778, 0.25, 0.961], ["V", "2e", 0.7576, 0.25, 0.8384], ["O", "2e", 0.878, 0.25, 0.676], ["O", "2e", 0.9533, 0.25, 0.0411], ["O", "4f", 0.4047, 0.5172, 0.1783]], "relaxed_in": "r²SCAN", "starting_structure": "a calculated one from the Alexandria database"}, "ground_state": {"method": "r²SCAN", "program": "dft", "energy_above_hull_meV_per_atom": 10, "magnetic_order": "none"}, "notes_on_the_results": {"notes": ["Without the coupling, neither edge is a threefold level that lies clear of the other bands, so no split-off energy is given.", "The remaining notes are on the crystal's structure and ground state.", "The crystal lies 10 meV per atom above another structure of this formula, one built by analogy with a form of CsPbPO₄, in space group Pnma."]}, "run_times": {"this_property": ["r²SCAN+SOC single point with band energies (14 atoms, 36 k-points, with a search for the band edges over many further k-points): 16 s on 16 vCPUs (Intel Xeon)."]}}